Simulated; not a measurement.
{"formula": "Ca2NiSn2", "space_group": "C2/m", "property": "orbital make-up of the electronic states", "method": {"name": "r²SCAN, with Löwdin's projections of the states", "program": "our DFT code", "known_error": "In our tests on 61 crystals, our DFT code and VASP agreed within 0.05 eV on a centre and 1 point on a share nine times in ten, but another choice of orbitals often changes a share by 10 to 60% of itself, and typically moves a centre by 0.1 eV, or by 0.3 for an early metal's d and 0.7 for a metal's p."}, "notes": ["Our DFT code projects the states on free atoms' orbitals, made orthogonal by Löwdin's method, and our own script averages over energy, so counts and shares are approximate.", "A shell's centre is the mean energy of the middle 80% of its filled states, over all its element's atoms, and its marks are the means around their 10% and 90% points. Its count includes its share of the bonds, so a formally empty shell has one too.", "Energies are from the Fermi level, and states are counted down to −12 eV, or −17 for Sn 5s and Sn 5p. A shell may have gaps between its marks, so its centre is a mean and needn't be a level. Weight in a distant band can pull a mark far out, and the centre too.", "Densities of states are of both spins, and are converged to about 5%, except beside narrow peaks and in dips. Those at the Fermi level are averaged over about 0.1 eV, so beside a steep edge they take in its tail.", "The rest of the states lies in shells that aren't named, such as most elements' outer s, or in no orbital, as between the atoms. Most metals' empty p shells aren't projected on, so their neighbours' counts and shares take in part of that weight.", "The empty d shell of Ca is projected on for the shares, and not for the counts.", "The d shell of Ca is wide enough to take in part of the neighbours' states, so its weight at the Fermi level can be too high.", "These states are calculated without spin–orbit coupling, which would split Sn 5p."], "structure": {"cell": {"a": 11.145, "b": 4.545, "c": 10.997, "beta": 117.95}, "sites": [["Ca", "4i", 0.0015, 0, 0.3343], ["Ca", "4i", 0.186, 0, 0.1093], ["Ni", "4i", 0.279, 0, 0.6483], ["Sn", "4i", 0.3364, 0, 0.438], ["Sn", "4i", 0.4876, 0, 0.1278]], "relaxed_in": "r²SCAN", "starting_structure": "a calculated one from the Materials Cloud three-dimensional crystals database, as copied in the data set Massive Atomic Diversity"}, "values": {"filled_shells": {"Ni 3d": {"electrons_per_atom": 9.0, "centre_eV": -1.55, "lower_mark_eV": -2.4, "upper_mark_eV": -0.8}, "Sn 5s": {"electrons_per_atom": 1.6, "centre_eV": -7.31, "lower_mark_eV": -8.8, "upper_mark_eV": -3.9}, "Sn 5p": {"electrons_per_atom": 3.6, "centre_eV": -2.12, "lower_mark_eV": -4.4, "upper_mark_eV": -0.5}}, "states_at_the_fermi_level_per_eV_per_atom": 0.48, "mean_states_per_eV_per_atom_in_ranges_from_the_fermi_level": {"−1.5 to 0 eV": 1.02, "−0.3 to 0 eV": 0.54, "0 to 0.3 eV": 0.45, "0 to 1.5 eV": 0.45}, "shares_at_the_fermi_level_percent": {"Sn 5p": 38, "Ca 3d": 26, "Ni 3d": 26, "Sn 5s": 2, "the rest": 8}, "states_at_the_fermi_level_per_eV_per_atom_of_its_element": {"Ca 3d": 0.31, "Ni 3d": 0.62, "Sn 5s": 0.024, "Sn 5p": 0.46}}, "ground_state": {"method": "r²SCAN", "program": "our DFT code", "energy_above_hull_meV_per_atom": 0, "magnetic_order": "none"}, "notes_on_the_results": {"notes": ["Within 1.5 eV of the Fermi level the density of states, per eV and atom and averaged over about 0.1 eV, is highest (2.04) at the lower end of that range. Within 1.5 eV of the Fermi level it is lowest (0.25) at +0.80 eV."]}, "run_times": {"this_property": ["Our DFT code, r²SCAN single point with density of states, 2 runs (10 atoms, 9×9×9 k-mesh, 16×16×16 k-mesh for the density of states): 70 s to 3.0 min each on 16 vCPUs (AMD EPYC).", "Of these, the runs added for the analysis of the shells used 47 vCPU-minutes.", "Of these, the runs added for the analysis of the Fermi level used 19 vCPU-minutes."]}}